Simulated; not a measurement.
{"formula": "Sr4Pd2Ga3", "space_group": "C2/m", "property": "electric field gradients and quadrupole couplings", "method": {"name": "r²SCAN", "program": "our DFT code", "known_error": "In our tests on 74 crystals, 83 quadrupole couplings of various elements lay typically 10% from the measured ones, and within 25% four times in five, though small ones can be far off."}, "notes": ["The gradients are for atoms at rest. Vzz is the tensor's principal value of largest size. A coupling is the size of eQVzz/h, for the isotope's tabulated quadrupole moment Q (Stone, IAEA, INDC(NDS)-0833, 2021). A site's number counts its element's sites in the structure's order.", "The gradient at Pd is what is left of large parts that cancel. In our repeats of gradients over 0.3 × 10²¹ V/m² that passed our other checks, our DFT code's and VASP's sizes differed by over a quarter at 3 of 36 sites of Pd and 12 of 55 of Pt."], "caution": "Some of these results are doubtful; see the notes after them.", "values": {"sites": {"Sr1": {"Vzz_1e21_V_per_m2": 4.28, "asymmetry": 0.91, "isotope": "87Sr", "quadrupole_coupling_size_MHz": 31.6, "highest_NQR_line_MHz": 4.89}, "Sr2": {"Vzz_1e21_V_per_m2": -4.07, "asymmetry": 0.88, "isotope": "87Sr", "quadrupole_coupling_size_MHz": 30.0, "highest_NQR_line_MHz": 4.68}, "Pd": {"Vzz_1e21_V_per_m2": 7.06, "asymmetry": 0.37, "isotope": "105Pd", "quadrupole_coupling_size_MHz": 113, "highest_NQR_line_MHz": 33.0}, "Ga1": {"Vzz_1e21_V_per_m2": 6.48, "asymmetry": 0.74, "Vzz_axis": "at 88° to its shortest bond (to Pd)", "isotope": "69Ga", "quadrupole_coupling_size_MHz": 26.8, "highest_NQR_line_MHz": 14.6}, "Ga2": {"Vzz_1e21_V_per_m2": 2.98, "asymmetry": 0.9, "Vzz_axis": "at 88° to its shortest bond (to Pd)", "isotope": "69Ga", "quadrupole_coupling_size_MHz": 12.3, "highest_NQR_line_MHz": 6.95}}}, "structure": {"cell": {"a": 16.809, "b": 4.115, "c": 7.591, "beta": 109.32}, "sites": [["Sr", "4i", 0.2314, 0, 0.1899], ["Sr", "4i", 0.4242, 0, 0.6136], ["Pd", "4i", 0.4129, 0, 0.0475], ["Ga", "2a", 0, 0, 0], ["Ga", "4i", 0.0976, 0, 0.7551]], "relaxed_in": "r²SCAN", "starting_structure": "a calculated one from the Alexandria database"}, "ground_state": {"method": "r²SCAN", "program": "our DFT code", "energy_above_hull_meV_per_atom": 84, "magnetic_order": "none"}, "notes_on_the_results": {"notes": ["By Löwdin's projections, Ga1's p orbital along the axis of Vzz holds 0.73 electrons, and the two across it 0.78 each on average; Ga2's p orbital along the axis of Vzz holds 0.76 electrons, and the two across it 0.76 each on average. These counts move charge from anions to cations, so they compare only between sites with like neighbours, and to about 0.03 electron. In our tests an imbalance of under 0.2 electron followed the gradient poorly.", "At Sr1, Sr2 and Pd, a coarser mesh of k-points may change the gradient by up to a quarter, or by 0.04 × 10²¹ V/m² where it is small.", "Where the asymmetry is near 1, Vzz's sign and axis say little."]}, "run_times": {"this_property": ["Our DFT code, r²SCAN single point with electric field gradients, 2 runs (9 atoms): 22 s (800 k-points) and 41 s (1,760 k-points) on 16 vCPUs (AMD EPYC).", "Our DFT code, r²SCAN single point (9 atoms, 405 k-points): 16 s on 16 vCPUs (AMD EPYC).", "Together these used 21 vCPU-minutes."]}}